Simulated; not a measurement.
{"formula": "Au5Zn5Al", "space_group": "P-1", "property": "plasma frequency and Fermi velocity", "method": {"name": "r²SCAN", "program": "The DFT code and BoltzTraP2 26.3.1", "known_error": "In our tests on 28 metals, its plasma frequencies missed the measured ones by 13% in the median and were mostly too high, most of all in the magnets Fe and FeSn, at 1.7 and 2.6 times the measured."}, "notes": ["BoltzTraP2 interpolated the bands from 4682 irreducible k-points. The sums over the Fermi surface are at 300 K, without spin–orbit coupling. The plasma frequency is Drude's, unscreened. All electrons are taken to have one mean free path λ, which isn't calculated. Correlations that make electrons heavier are left out."], "values": {"plasma_frequency_eV": 5.83, "rms_fermi_velocity_1e5_m_per_s": 9.47, "resistivity_times_mean_free_path_1e-16_ohm_m2": 14.5, "lowest_plasma_frequency_eV": 4.99, "highest_plasma_frequency_eV": 6.55, "resistivity_times_mean_free_path_along_best_axis_1e-16_ohm_m2": 12.0, "resistivity_times_mean_free_path_along_worst_axis_1e-16_ohm_m2": 18.9}, "structure": {"cell": {"a": 5.315, "b": 5.535, "c": 6.53, "alpha": 77.48, "beta": 83.84, "gamma": 74.18}, "sites": [["Au", "1a", 0, 0, 0], ["Au", "2i", 0.2205, 0.3695, 0.7264], ["Au", "2i", 0.3959, 0.8277, 0.655], ["Zn", "1e", 0.5, 0.5, 0], ["Zn", "2i", 0.1146, 0.1746, 0.3327], ["Zn", "2i", 0.2492, 0.6585, 0.3378], ["Al", "1d", 0.5, 0, 0]], "relaxed_in": "r²SCAN", "starting_structure": "a calculated one from the Alexandria database"}, "ground_state": {"method": "r²SCAN", "program": "dft", "energy_above_hull_meV_per_atom": 75, "magnetic_order": "none"}, "notes_on_the_results": {"notes": ["The plasma frequency is 6.55 eV at 21° from [101], 5.84 at 14° from b and 4.99 at 14° from [10−1], with a root mean square of 5.83. On their own k-mesh, these sums have 0.24 states per eV and atom at the Fermi level.", "The resistivity times λ is 12.0 × 10⁻¹⁶ Ω m² at 23° from [1−11], 14.3 at 13° from b and 18.9 at 13° from [10−1], with a harmonic mean of 14.5."]}, "run_times": {"this_property": ["r²SCAN single point with band energies, 11 runs (11 atoms, 280 k-points): from 16 s (bands at 212 k-points) to 66 s (bands at 320 k-points) on 16 vCPUs, summing to 6.7 min.", "BoltzTraP2, band interpolation and Boltzmann transport, 3 runs (11 atoms, 5 bands): from 12 s (212 irreducible k-points) to 20 s (1,598 irreducible k-points) on 4 vCPUs (Intel Xeon), summing to 44 s.", "BoltzTraP2, band interpolation and Boltzmann transport (11 atoms, 5 bands, 4,682 irreducible k-points): 57 s on 32 vCPUs (AMD EPYC).", "Together these used 2.3 vCPU-hours."]}}